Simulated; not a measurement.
{"series": "added Br (4 for each (1×1) cell), on bare (110) faces of the class: compound semiconductor", "what_changes": "the material, and with it the slab's cell and thickness", "about": "These values are gathered from the members' own records, and the series may have further members that aren't given here. A pair of members is compared in the methods that have both. The methods disagree on it if two put it in opposite orders, each by more than any stated margin, and it's otherwise too close to tell if one is within that margin. Signs are counted likewise. A percentage is null where the mean size is within the margin. Agreement between methods doesn't show that they're right.", "quantities": [{"quantity": "the mean energy of 1/2 Br₂(g) → Br(surface), in eV", "methods_and_checks": ["r²SCAN+rVV10, on the lowest structures that a search on learned potentials and DFT's relaxations found. A mean or a change counts from the starting surface. RPBE, rev-vdW-DF2 and HSE06 are single points on the r²SCAN+rVV10 structures and lattice, and of those only rev-vdW-DF2 has dispersion. The cell keeps the untreated lattice, so a modified layer can be strained. Energies have no zero-point, thermal or spin–orbit terms, and none is a barrier. Against measurements, r²SCAN+rVV10 overbound atoms on metals by a mean 12% of their bonds (28% for halogens), where RPBE erred by 5%, and its shifts of levels were off by 38%. Both missed our marks. No binding energy was checked on a semiconductor."], "members": [{"member": "bare GaAs(110), at 17.7 per nm²", "note": "Back bonds broken in the cell: 19. Added atoms that lie beneath a neighbour: 9. Atoms other than H, N, O, S and halogens that lie over 1.2 Å from the starting places that they best match: 6 As (up to 6.8 Å; 2 lifted by over 1.5 Å, and at most 5.8) and 6 Ga (up to 7.4 Å; 6 lifted by over 1.5 Å, and at most 6.8). With so many moved, another matching of the atoms could give far fewer broken and new bonds. New bonds among the surface's own atoms: 6 As–As and 1 As–Ga.", "r²SCAN+rVV10": -1.22, "RPBE": -0.82, "rev-vdW-DF2": -1.12, "HSE06": -0.99}, {"member": "bare InP(110), at 16.3 per nm²", "note": "Back bonds broken in the cell: 25. Added atoms that lie beneath a neighbour: 11. Atoms other than H, N, O, S and halogens that lie over 1.2 Å from the starting places that they best match: 6 In (up to 5.7 Å; 6 lifted by over 1.5 Å, and at most 5.2) and 9 P (up to 7.6 Å; 3 lifted by over 1.5 Å, and at most 7.1). With so many moved, another matching of the atoms could give far fewer broken and new bonds. New bonds among the surface's own atoms: 8 P–P and 6 In–P.", "r²SCAN+rVV10": -1.36, "RPBE": -0.91, "rev-vdW-DF2": -1.22, "HSE06": -1.11}], "agreement": {"margin": 0.03, "all methods": {"on_each_member's_sign": {"agree": 2, "disagree": 0}, "on_each_pair's_order": {"agree": 1, "disagree": 0}}, "RPBE against r²SCAN+rVV10": {"on_each_member's_sign": {"agree": 2, "disagree": 0}, "on_each_pair's_order": {"agree": 1, "disagree": 0}, "mean_difference": 0.425, "mean_absolute_difference_as_percent_of_the_mean_size": 32.9, "mean_absolute_difference_in_changes_between_members_as_percent_of_their_mean_size": 35.7}, "rev-vdW-DF2 against r²SCAN+rVV10": {"on_each_member's_sign": {"agree": 2, "disagree": 0}, "on_each_pair's_order": {"agree": 1, "disagree": 0}, "mean_difference": 0.12, "mean_absolute_difference_as_percent_of_the_mean_size": 9.3, "mean_absolute_difference_in_changes_between_members_as_percent_of_their_mean_size": 28.6}, "HSE06 against r²SCAN+rVV10": {"on_each_member's_sign": {"agree": 2, "disagree": 0}, "on_each_pair's_order": {"agree": 1, "disagree": 0}, "mean_difference": 0.24, "mean_absolute_difference_as_percent_of_the_mean_size": 18.6, "mean_absolute_difference_in_changes_between_members_as_percent_of_their_mean_size": 14.3}}}, {"quantity": "the rise of the vacuum level over the slab's inside, in eV", "methods_and_checks": ["r²SCAN+rVV10, on the lowest structures that a search on learned potentials and DFT's relaxations found. A mean or a change counts from the starting surface. RPBE, rev-vdW-DF2 and HSE06 are single points on the r²SCAN+rVV10 structures and lattice, and of those only rev-vdW-DF2 has dispersion. The cell keeps the untreated lattice, so a modified layer can be strained. Energies have no zero-point, thermal or spin–orbit terms, and none is a barrier. Against measurements, r²SCAN+rVV10 overbound atoms on metals by a mean 12% of their bonds (28% for halogens), where RPBE erred by 5%, and its shifts of levels were off by 38%. Both missed our marks. No binding energy was checked on a semiconductor. A rebuilt layer's shift of levels depends on the structure that its search ended in, which all the methods share. In 76 such layers a second search moved it by a mean 22% (0.24 eV) in r²SCAN+rVV10, and by up to 2 eV, with a change of sign. It moved 78 plain overlayers' shifts by a mean 4%, and seven of those by 0.05 to 0.5 eV."], "members": [{"member": "bare GaAs(110), at 17.7 per nm²", "r²SCAN+rVV10": 1.63, "RPBE": 1.61, "rev-vdW-DF2": 1.54, "HSE06": 1.75}, {"member": "bare InP(110), at 16.3 per nm²", "r²SCAN+rVV10": 1.53, "RPBE": 1.49, "rev-vdW-DF2": 1.44, "HSE06": 1.65}], "agreement": {"margin": 0.03, "all methods": {"on_each_member's_sign": {"agree": 2, "disagree": 0}, "on_each_pair's_order": {"agree": 1, "disagree": 0}}, "RPBE against r²SCAN+rVV10": {"on_each_member's_sign": {"agree": 2, "disagree": 0}, "on_each_pair's_order": {"agree": 1, "disagree": 0}, "mean_difference": -0.03, "mean_absolute_difference_as_percent_of_the_mean_size": 1.9, "mean_absolute_difference_in_changes_between_members_as_percent_of_their_mean_size": 20.0}, "rev-vdW-DF2 against r²SCAN+rVV10": {"on_each_member's_sign": {"agree": 2, "disagree": 0}, "on_each_pair's_order": {"agree": 1, "disagree": 0}, "mean_difference": -0.09, "mean_absolute_difference_as_percent_of_the_mean_size": 5.7, "mean_absolute_difference_in_changes_between_members_as_percent_of_their_mean_size": 0.0}, "HSE06 against r²SCAN+rVV10": {"on_each_member's_sign": {"agree": 2, "disagree": 0}, "on_each_pair's_order": {"agree": 1, "disagree": 0}, "mean_difference": 0.12, "mean_absolute_difference_as_percent_of_the_mean_size": 7.6, "mean_absolute_difference_in_changes_between_members_as_percent_of_their_mean_size": 0.0}}}]}